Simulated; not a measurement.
{"formula": "TaSbO4", "space_group": "Pc", "property": "Mössbauer parameters", "of": {"nucleus": "121Sb"}, "method": {"name": "r²SCAN", "program": "dft", "known_error": "In our tests its isomer shifts missed 16 measured ones by 0.5 mm/s on average, and its quadrupole couplings missed 83 measured ones of various elements, three of them Sb's, by 10% in the median."}, "notes": ["The parameters are for atoms at rest. Velocities are for the γ ray of 37.13 keV. The coupling is eQVzz, for the ground level's tabulated quadrupole moment Q of −543 mb (Stone, IAEA, INDC(NDS)-0833, 2021).", "The isomer shift is against InSb, from the density at the nucleus by a straight line that is fitted to the measured shifts of 16 sites. In our tests that line put InSb itself at +0.47 mm/s, and not at zero. How well it ranks similar crystals hasn't been tested.", "Spin–orbit coupling is left out, which can move the gradients at and beside Ta and Sb. In our tests it moved some heavy elements' by next to nothing, and Bi's in Bi₂Se₃ by over half.", "The remaining notes are on the crystal's structure and ground state.", "The gap in r²SCAN is typically 20 to 30% too narrow, by our tests."], "values": {"sites": {"Sb": {"isomer_shift_mm_per_s": -6.87, "quadrupole_coupling_mm_per_s": 11.5, "Vzz_1e21_V_per_m2": -26.2, "asymmetry": 0.13, "Vzz_axis": "at 51° to its shortest bond (to O)"}}}, "structure": {"cell": {"a": 5.293, "b": 5.596, "c": 5.6, "beta": 99.09}, "sites": [["Ta", "2a", 0, 0.1634, 0], ["Sb", "2a", 0.4673, 0.3035, 0.5584], ["O", "2a", 0.2261, 0.0996, 0.7226], ["O", "2a", 0.2417, 0.4117, 0.1067], ["O", "2a", 0.7229, 0.3657, 0.8637], ["O", "2a", 0.8423, 0.0967, 0.2799]], "relaxed_in": "r²SCAN", "starting_structure": "a calculated one from the Alexandria database"}, "ground_state": {"method": "r²SCAN", "program": "dft", "energy_above_hull_meV_per_atom": 94, "magnetic_order": "none"}, "notes_on_the_results": {"notes": ["By Löwdin's projections, Sb's valence shell holds 1.78 s and 1.72 p electrons, of which the p orbital along the axis of Vzz holds 0.72 electrons, and the two across it 0.50 each on average. These counts move charge from anions to cations, so they compare only between sites with like neighbours, and to about 0.03 electron. In our tests such counts followed large changes of a gradient, but not always those of about 10%. In a few test crystals an s electron was worth about −19 mm/s of shift, and a p electron +1.", "The remaining notes are on the crystal's structure and ground state.", "The crystal lies 94 meV per atom above another structure of this formula, one from the Materials Project in space group Pnna."]}, "run_times": {"this_property": ["r²SCAN single point with electric field gradients (12 atoms, 224 k-points): 47 s on 4 vCPUs (Intel Xeon).", "r²SCAN single point (12 atoms, 224 k-points): 51 s on 4 vCPUs (Intel Xeon).", "Together these used 6.5 vCPU-minutes."]}}